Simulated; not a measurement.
{"series": "SiF4* → SiF3* + F* on tetragonal MoSi₂(112)", "what_changes": "the layer that covers the face", "about": "These values are gathered from the members' own records, and the series may have further members that aren't given here. A pair of members is compared in the methods that have both. The methods disagree on it if two put it in opposite orders, each by more than any stated margin, and it's otherwise too close to tell if one is within that margin. Signs are counted likewise. A percentage is null where the mean size is within the margin. Agreement between methods doesn't show that they're right.", "quantities": [{"quantity": "the top above the free molecule, in eV", "methods_and_checks": ["Plane-wave PAW DFT. rev-vdW-DF2 made the structures and vibrations, from starts that learned potentials proposed, and r²SCAN+rVV10, optB88-vdW and RPBE are single points on those structures. optB88-vdW is close kin to rev-vdW-DF2, so their agreement shows little. RPBE has no dispersion, so it binds large fragments too weakly, to the slab and to each other. A star marks what is adsorbed. Energies are electronic, with no zero-point energy unless they say so. PET-MAD ran with D3 dispersion. A covered cell keeps its whole layer, and no barrier to getting through that is counted. Against 15 barriers of small molecules on Ru, Rh, Ir and NiAl, derived from measurements (three are those of functionals that match molecular beams, one of them RPBE), the mean absolute error was 0.41 eV (46% of the mean size) in rev-vdW-DF2, 0.50 (55%) in r²SCAN+rVV10, 0.35 (39%) in optB88-vdW and 0.16 (18%) in RPBE. On average rev-vdW-DF2 put the 7 from the gas 0.56 eV (77%) too low, the 5 splittings on the surface 0.29 eV (31%) too low and the 3 recombinations 0.28 eV (22%) too high. In rev-vdW-DF2, 29 differences between them of over 0.2 eV (0.87 on average) were 58% off, and 86% had the right sign. So rev-vdW-DF2 missed our pass mark (0.2 eV and 25%, with differences under 50% off and 85% right in sign). RPBE met it. Trends between faces are barely tested. No measured case had a halogen, a precursor or a large ligand, or was on Mo or a silicide. That check is of clean faces. Among spectators only two values were checked, water's binding among O on Ru and CO's barrier to burning among O on Rh (with 0.44 of a layer, against the measured 0.5), and the mean absolute error was 0.18 eV (20% of the mean size) in rev-vdW-DF2, 0.33 (37%) in r²SCAN+rVV10, 0.18 (21%) in optB88-vdW and 0.27 (30%) in RPBE. These are too few for a pass."], "members": [{"member": "none", "rev-vdW-DF2": 0.61, "r²SCAN+rVV10": 0.65, "optB88-vdW": 0.51, "RPBE": 1.23}, {"member": "Si*, 9 in the cell, or 7.3 a nm²", "note": "Its own record lists doubts.", "rev-vdW-DF2": 0.34, "r²SCAN+rVV10": 0.35, "optB88-vdW": 0.27, "RPBE": 1.07}, {"member": "F*, 18 in the cell, or 14.5 a nm²", "note": "On the lowest proposed path DFT couldn't converge this step's saddle, so the barrier is only an estimate, which may be too high or too low. Its own record lists doubts. ", "r²SCAN+rVV10": 2.71, "optB88-vdW": 2.88, "RPBE": 4.3}]}]}